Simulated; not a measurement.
{"formula": "Ba(SeH)I", "space_group": "C2/m", "property": "spin–orbit splittings at the band edges", "method": {"name": "r²SCAN with spin–orbit coupling", "program": "dft", "known_error": "In our tests on 11 semiconductors with no atom heavier than tellurium, r²SCAN's split-off energies were typically 5% under the measured ones (in Carrier and Wei, arXiv:cond-mat/0403409), while its gaps are usually too narrow, and its spin splittings have had only one test against measurement (Sakano et al., arXiv:1205.3005)."}, "notes": ["The bands, and so the gap, were made self-consistent with spin–orbit coupling, with no atom moved.", "The crystal has an inversion, which with time reversal keeps every level twofold, so no band's spins are split.", "Coordinates of k are in the reciprocal axes of the conventional cell.", "The remaining notes are on the crystal's structure and ground state.", "The gap in r²SCAN+rVV10 is typically 20 to 30% too narrow, by our tests."], "values": {"r²SCAN_gap_without_the_coupling_eV": 3.7, "r²SCAN_gap_with_the_coupling_eV": 3.64, "valence_top_at": "Γ", "conduction_bottom_at": "zone-boundary point k = (0.5, 0.5, −0.5)", "valence_spin_splitting_meV": 0, "valence_spin_splitting_coefficient_α_eV_Å": 0, "conduction_spin_splitting_meV": 0, "conduction_spin_splitting_coefficient_α_eV_Å": 0}, "structure": {"cell": {"a": 11.954, "b": 5.282, "c": 9.048, "beta": 104.27}, "sites": [["Ba", "4i", 0.1974, 0, 0.2398], ["H", "4i", 0.4885, 0, 0.6161], ["Se", "4i", 0.363, 0, 0.5911], ["I", "4i", 0.1168, 0, 0.8403]], "relaxed_in": "r²SCAN+rVV10", "starting_structure": "a calculated one, made by putting other elements into a structure from the Materials Project or the Crystallography Open Database and relaxing it with the learned potential PET-OMat"}, "ground_state": {"method": "r²SCAN+rVV10", "program": "dft", "energy_above_hull_meV_per_atom": 48, "magnetic_order": "none"}, "notes_on_the_results": {"notes": ["Without the coupling, neither edge is a threefold level that lies clear of the other bands, so no split-off energy is given."]}, "run_times": {"this_property": ["r²SCAN single point, 2 runs (8 atoms): 8 s (30 k-points) and 16 s (144 k-points) on 4 vCPUs (Intel Xeon).", "r²SCAN single point with band energies, 3 runs (8 atoms, 30 k-points): from 11 s (bands at 10 k-points) to 25 s (bands at 87 k-points) on 4 vCPUs (Intel Xeon), summing to 52 s.", "r²SCAN+SOC single point with band energies (8 atoms, 30 k-points, with a search for the band edges over many further k-points): 20 s on 16 vCPUs (Intel Xeon).", "Together these used 10 vCPU-minutes."]}}